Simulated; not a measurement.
{"formula": "BaCdAs2O7", "space_group": "P-1", "property": "Bader charges", "method": {"name": "r²SCAN, with Bader's analysis of the density", "program": "our DFT code", "known_error": "In our tests on over 100 crystals, our DFT code's and VASP's mean charges of an element differed by 0.01 e in the median, and by about 0.3 e at most, in perchlorates, where our DFT code's match a calculation with all the electrons."}, "notes": ["A Bader charge is not an oxidation state: in a salt it's usually smaller, and in an alloy it also counts how the atoms share the space.", "Our own script averages the atoms' charges, and gives any maximum of the density on a bond between two like atoms of a non-metal or metalloid to those atoms.", "The remaining notes are on the crystal's structure and ground state.", "The gap in r²SCAN is typically 20 to 30% too narrow, by our tests."], "values": {"mean_charges_e": {"Ba": 1.69, "Cd": 1.41, "As": 2.8, "O": -1.24}, "mean_basin_volumes_Å3": {"Ba": 23.9, "Cd": 14.7, "As": 7.8, "O": 15.3}}, "structure": {"cell": {"a": 5.832, "b": 7.311, "c": 7.751, "alpha": 100.27, "beta": 90.7, "gamma": 97.48}, "sites": [["Ba", "2i", 0.1994, 0.2748, 0.4309], ["Cd", "2i", 0.1862, 0.1647, 0.8979], ["As", "2i", 0.2898, 0.6691, 0.8994], ["As", "2i", 0.3152, 0.777, 0.3144], ["O", "2i", 0.0922, 0.819, 0.891], ["O", "2i", 0.0955, 0.9048, 0.3174], ["O", "2i", 0.2146, 0.4569, 0.7796], ["O", "2i", 0.2841, 0.6161, 0.1138], ["O", "2i", 0.2877, 0.6459, 0.4697], ["O", "2i", 0.4223, 0.098, 0.6757], ["O", "2i", 0.4416, 0.2284, 0.1249]], "relaxed_in": "r²SCAN", "starting_structure": "a calculated one from the Materials Project"}, "ground_state": {"method": "r²SCAN", "program": "our DFT code", "energy_above_hull_meV_per_atom": 0, "magnetic_order": "none"}, "run_times": {"this_property": ["Our DFT code, r²SCAN single point with Bader charges (22 atoms, 140 k-points): 23 s on 16 vCPUs (AMD EPYC)."]}}